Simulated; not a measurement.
{"what": "Modifying a surface, as before an etch: added O, on bare Ru(0001)", "coverage": "4 O atoms in the cell, which is 5.3 per nm², or 1/3 for each (1×1) cell of the unreconstructed face", "series": "The coverage changes, through 1, 3, 4, 6, 9, 12 and 18 in the cell.", "method": "Plane-wave PAW DFT in our DFT code, with a smooth cutoff centred on 570 eV, a shifted 4×4 mesh, a dipole correction, and Gaussian smearing of 0.2 eV, extrapolated to zero. Slabs and gases were relaxed in r²SCAN+rVV10. RPBE and rev-vdW-DF2 are single points on the r²SCAN+rVV10 structures and lattice, and of those only rev-vdW-DF2 has dispersion. The cell keeps the untreated lattice, so a modified layer can be strained. Energies have no zero-point, thermal or spin–orbit terms, and none is a barrier. Each slab's energy had a search for lower electronic states, spin-polarised ones included. Each gas is the lowest of a few shapes, in each functional's own lowest spin, which needn't be the measured ground state.", "starting_surface": "Ru₆₀, over 75.6 Å². The slab was cut from the bulk crystal, with 5 atomic layers. The lowest 2 are held at the bulk's places.", "search": "Basin hopping with short anneals, on the learned potentials PET-MAD-XS and PET-MAD-S (1.6), which have no spin, tried 8,765 structures, with the added atoms on the surface, in its bonds and beneath it. The lowest structures with other added elements were also tried here, first on a learned potential. The surface's own atoms could move, but none was added or lost. A structure didn't count if a molecule had come off, if two like added atoms had bonded, if one lay among the held atoms, or if it stood over 6 Å above the starting top. DFT calculated 16 of them and relaxed 3, with PET-MAD-S choosing the optimiser's steps. DFT ranked them without spin, apart from the few that had a search for lower states. The lowest in this cell needn't be the real surface's form, nor one that it can reach.", "known_errors": "This kind's check against measurements passed for structures, and missed for energies and levels. In r²SCAN+rVV10, 25 bond lengths of adatoms on metals, Si and Ge were off by a mean 1.3% (0.03 Å), and the commonest site was right in all 30 layers, though for I on Ni(100) the lowest structure was a rebuilt one, and not the measured overlayer. It overbound H, O, Cl and I on metals by a mean 12% of the bond to the free atom (0.41 eV in 14 cases, against a mark of 8%), and by 28% in the four with a halogen. On those 14, rev-vdW-DF2 erred by 12% and RPBE by 5%. They take the lowest calculated coverage, which can be below the measured one. In r²SCAN+rVV10, eight changes of a work function, ionisation energy or electron affinity were off by a mean 38% (0.51 eV, against a mark of 25%), and 11 of 12 measured signs were right. The largest error was 87% (2.6 eV), for O on diamond, where the search found a rebuilt layer that the real surface needn't have. Against nine measured enthalpies of reactions among main-group gases, the bare electronic energies were off by a mean 2% (0.16 eV) in r²SCAN+rVV10, 8% in RPBE, 5% in rev-vdW-DF2 and 2% in HSE06. Against four of tungsten's fluorides, which also lack spin–orbit coupling, r²SCAN+rVV10 overbound by a mean 7% (0.9 eV). Removal energies haven't been checked against measurements, and aren't etch rates. They can jump by several eV between coverages, with how well the hole heals. Of about 1,600 whose remaining atoms another calculation also reached, a fifth were over 10% lower with the rest in its lowest known form. RPBE's removal energies can be far below the others'. In one test each on Si, TiN and HfO₂, relaxing the slabs in RPBE at its own volume raised them by 1, 5 and 19% (up to 0.65 eV), which closed under a fifth of that difference. A second search, twice as hard and from another seed, ended over 0.05 eV a cell above or below the first in 3 of 78 plain overlayers, and in 33 of 76 rebuilt layers. Those 33 differed by a median 3% of the mean reaction energy (0.04 eV), and four by over 10%. On the same structures and one k-point, VASP differed from our DFT code by a mean 0.7% in both 173 reaction energies (0.01 eV) and 100 removal energies (0.03 eV). We relaxed two coverages of N on this face again in r²SCAN+rVV10, on a slab with two more free layers. That raised their mean energies from N₂ by 7 and 18% (0.10 and 0.03 eV), and moved their changes of the work function by under 10%.", "lowest_structure_in_r²SCAN+rVV10": "The added atoms lie on the surface, and break none of its back bonds.", "reaction_energies_eV (negative is downhill)": [{"reaction": "1/2 O₂(g) → O(surface)", "mean_from_the_starting_surface": {"r²SCAN+rVV10": -3.1, "RPBE": -2.45, "rev-vdW-DF2": -2.97}, "methods_on_its_sign": "they agree", "mean_from_3_to_4_in_the_cell": {"r²SCAN+rVV10": -2.55, "RPBE": -1.96, "rev-vdW-DF2": -2.48}}, {"reaction": "O(g) → O(surface)", "mean_from_the_starting_surface": {"r²SCAN+rVV10": -5.93, "RPBE": -5.34, "rev-vdW-DF2": -6.05}, "methods_on_its_sign": "they agree"}, {"reaction": "H₂O(g) → O(surface) + H₂(g)", "mean_from_the_starting_surface": {"r²SCAN+rVV10": -0.61, "RPBE": -0.09, "rev-vdW-DF2": -0.55}, "methods_on_its_sign": "they agree"}], "taking_off_an_atom": {"about": "The energy to take one atom of the surface into the gas, alone or with ligands from within 5 Å. PET-MAD-S ranked up to 12 unlike atoms that have enough within that reach, mostly with only their own and the nearest others, and DFT relaxed what the easiest of those left behind. That had no further search, so each value is an upper bound on its reaction's energy in this cell. A lone atom was taken from a modified site. Bonds and moves are net changes, since a like atom can drop into the hole. Only these products were tried.", "from_this_surface": [{"leaves_as": "Ru(g)", "its_unpaired_electrons_in_r²SCAN+rVV10": 4, "energy_eV": {"r²SCAN+rVV10": 8.1, "RPBE": 6.98, "rev-vdW-DF2": 8.46}, "methods_on_the_sign": "they agree", "bonds_cut": {"Ru–Ru": 9, "Ru–O": 1}, "atoms_tried": 5, "largest_move_of_the_rest_Å": 0.4}, {"leaves_as": "RuO₃(g)", "its_unpaired_electrons_in_r²SCAN+rVV10": 0, "energy_eV": {"r²SCAN+rVV10": 9.84, "RPBE": 6.88, "rev-vdW-DF2": 8.92}, "methods_on_the_sign": "they agree", "bonds_cut": {"Ru–Ru": 9, "Ru–O": 8}, "its_ligands": "It had 1 of its 3 ligands, and took 2 from other atoms.", "atoms_tried": 7, "largest_move_of_the_rest_Å": 0.16}, {"leaves_as": "RuO₄(g)", "its_unpaired_electrons_in_r²SCAN+rVV10": 0, "energy_eV": {"r²SCAN+rVV10": 11.3, "RPBE": 7.78, "rev-vdW-DF2": 10.16}, "methods_on_the_sign": "they agree", "bonds_cut": {"Ru–Ru": 9, "Ru–O": 11}, "its_ligands": "It had 1 of its 4 ligands, and took 3 from other atoms.", "atoms_tried": 7, "largest_move_of_the_rest_Å": 0.14}], "from_the_starting_surface": [{"leaves_as": "Ru(g)", "its_unpaired_electrons_in_r²SCAN+rVV10": 4, "energy_eV": {"r²SCAN+rVV10": 8.33, "RPBE": 7.4, "rev-vdW-DF2": 8.71}, "methods_on_the_sign": "they agree", "bonds_cut": {"Ru–Ru": 9}, "atoms_tried": 1, "largest_move_of_the_rest_Å": 0.05}]}, "the_modified_layer": {"about": "All in r²SCAN+rVV10, as means over each group. For the surface's own atoms, two numbers are the values before and after the modification. Bonds are judged by distance. A back bond joins two of the starting surface's atoms, other than H and terminal groups, and counts as broken once it's 25% longer or another atom has gone into it. ICOHP (more negative for a stronger covalent bond, and not a bond energy) and the bond order ICOBI come from our DFT code's own, still provisional projection, and compare only between bonds of the same elements. Bader's charges are left out where their basins are in doubt. Löwdin's depend on the projection, and show only trends.", "added_atoms": [{"atoms": "4 O, bonded to 3 Ru, in an hcp hollow", "height_over_those_Å": 1.16, "Bader_charge_e": -0.89, "Löwdin_charge_e": -0.63, "O–Ru": {"length_Å": 1.995, "range_Å": [1.96, 2.03], "ICOHP_eV": -3.52, "ICOBI": 0.47}}], "lowest_and_highest_added_atom_over_the_starting_top_Å": [1.19, 1.3], "mean_distance_to_the_nearest_like_added_atom_Å": {"O": 3.24}, "the_surface's_atoms": [{"atoms": "8 Ru, bonded to 1 O of the added atoms", "rise_Å": 0.05, "Bader_charge_e": [-0.06, 0.26], "change_of_Löwdin_charge_e": 0.23, "back_bonds_an_atom": {"before": 9.0, "kept": 9.0}, "kept_back_bonds": {"to": "Ru", "length_Å": [2.656, 2.668], "ICOHP_eV": [-1.57, -1.46], "ICOBI": [0.358, 0.327]}}, {"atoms": "2 Ru, bonded to 2 O of the added atoms", "rise_Å": 0.11, "Bader_charge_e": [-0.06, 0.47], "change_of_Löwdin_charge_e": 0.39, "back_bonds_an_atom": {"before": 9.0, "kept": 9.0}, "kept_back_bonds": {"to": "Ru", "length_Å": [2.656, 2.698], "ICOHP_eV": [-1.57, -1.29], "ICOBI": [0.358, 0.29]}}], "broken_back_bonds_in_the_cell": 0}, "levels_eV": {"work_function_before_and_after": {"r²SCAN+rVV10": [5.08, 5.51], "RPBE": [4.8, 5.2], "rev-vdW-DF2": [5.23, 5.64]}, "its_change": {"r²SCAN+rVV10": 0.44, "RPBE": 0.41, "rev-vdW-DF2": 0.4}}, "other_structures": {"others_that_r²SCAN+rVV10_relaxed_to_within_0.01_to_0.2_eV_a_cell": 0, "some_with_other_sites_or_bonds (which needn't be the next lowest)": [{"r²SCAN+rVV10_energy_above_this_one_eV_a_cell": 1.29, "added_atoms": "4 O bonded to 3 Ru. Broken bonds of the surface's own: 20. New ones: 20."}]}, "structure": {"about": "Relaxed in r²SCAN+rVV10, in Cartesian Å, and without its 36 deepest atoms.", "cell": [[9.343, 0.0, 0.0], [-4.671, 8.091, 0.0], [0.0, 0.0, 28.0]], "added": ["O 3.85 1.43 11.75", "O -3.21 8.07 11.65", "O 6.30 2.77 11.65", "O 1.57 5.38 11.64"], "others": ["Ru 5.46 1.29 10.55", "Ru -1.51 8.06 10.55", "Ru -1.45 2.71 10.50", "Ru 5.39 6.66 10.50", "Ru 3.21 5.39 10.50", "Ru 0.74 3.96 10.50", "Ru 0.70 1.42 10.50", "Ru 5.43 4.15 10.50", "Ru 0.76 6.78 10.50", "Ru 3.10 2.72 10.47", "Ru -1.56 5.41 10.40", "Ru 7.77 0.01 10.40", "Ru 3.90 4.06 8.42", "Ru 1.55 2.70 8.42", "Ru -0.77 6.76 8.42", "Ru 6.20 0.00 8.42", "Ru -0.77 4.03 8.41", "Ru 3.90 6.72 8.41", "Ru -0.77 1.37 8.40", "Ru 6.21 5.40 8.40", "Ru 3.90 1.33 8.39", "Ru 6.23 2.68 8.37", "Ru -3.10 8.09 8.37", "Ru 1.56 5.40 8.35"]}, "run_times": ["r²SCAN+rVV10 relaxation of the starting surface in our DFT code, with other functionals' single points (60 atoms): 1,466 s on 16 vCPUs (AMD EPYC).", "r²SCAN+rVV10 relaxations of a gas in our DFT code, with other functionals' single points, 7 runs (1 to 5 atoms): 29 to 1,510 s each on 8 vCPUs (AMD EPYC).", "relaxations with the treatment undone, on the learned potential PET-MAD-S (1.6): 29 s on 32 vCPUs (AMD EPYC).", "r²SCAN+rVV10 relaxations of the surfaces that products leave behind, in our DFT code, with other functionals' single points, 2 runs (59 to 60 atoms): 719 to 3,662 s each on 32 vCPUs (AMD EPYC).", "basin hopping on the learned potentials PET-MAD-XS and PET-MAD-S (1.6), 2 runs (64 atoms): 558 to 621 s each on 16 vCPUs (AMD EPYC, Intel Xeon).", "r²SCAN+rVV10 relaxations of a coverage's candidates in our DFT code, with other functionals' single points (64 atoms): 2,782 s on 32 vCPUs (AMD EPYC).", "relaxations with a learned potential, and not DFT (64 atoms): 1 s on one shared H100."]}